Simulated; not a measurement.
{"formula": "C15H7F3N2OS", "space_group": "P-1", "property": "effective masses", "method": {"name": "r²SCAN+rVV10 without spin–orbit coupling or phonons, as the bare bands' conductivity masses, averaged over each edge's carriers at 300 K", "program": "The DFT code and BoltzTraP2 26.3.1"}, "notes": ["A carrier's mass is the harmonic mean over directions.", "The distance to the next band is the least at one k-point, among the states within 0.1 eV of the edge.", "A density-of-states mass gives the effective density of states at 300 K, and can lie under the conductivity mass where a band isn't parabolic.", "Values are capped at 50 mₑ. A heavier mass is only rough, and the interpolation's noise can make it far too light.", "Coordinates of k are in the reciprocal axes of the conventional cell.", "The remaining notes are on the crystal's structure and ground state.", "In a crystal of molecules, the gap in r²SCAN+rVV10 was typically 35 to 45% narrower than by G₀W₀ in our tests."], "structure": {"cell": {"a": 7.831, "b": 7.989, "c": 11.18, "alpha": 101.94, "beta": 102.31, "gamma": 95.99}, "sites": [["C", "2i", 0.0167, 0.2655, 0.4644], ["C", "2i", 0.0388, 0.8998, 0.7508], ["C", "2i", 0.0811, 0.8698, 0.6339], ["C", "2i", 0.0982, 0.2072, 0.2294], ["C", "2i", 0.1139, 0.699, 0.1], ["C", "2i", 0.1351, 0.5941, 0.185], ["C", "2i", 0.1542, 0.3736, 0.4454], ["C", "2i", 0.1913, 0.3437, 0.3279], ["C", "2i", 0.2542, 0.7583, 0.0539], ["C", "2i", 0.2998, 0.546, 0.2257], ["C", "2i", 0.3917, 0.4534, 0.7841], ["C", "2i", 0.4373, 0.9035, 0.6445], ["C", "2i", 0.4186, 0.71, 0.0938], ["C", "2i", 0.437, 0.2339, 0.9537], ["C", "2i", 0.4434, 0.6025, 0.1799], ["H", "2i", -0.0134, 0.2866, 0.5561], ["H", "2i", -0.0155, 0.734, 0.0688], ["H", "2i", 0.0236, 0.5483, 0.2191], ["H", "2i", 0.1135, 1.0073, 0.8257], ["H", "2i", 0.136, 0.1848, 0.1404], ["H", "2i", 0.2318, 0.4789, 0.5208], ["H", "2i", 0.2383, 0.8401, -0.0124], ["O", "2i", 0.3331, 0.449, 0.3112], ["N", "2i", 0.2572, 0.5011, 0.7578], ["N", "2i", 0.3191, 0.1904, 0.9932], ["S", "2i", 0.2501, 0.0149, 0.6086], ["F", "2i", 0.4249, 0.753, 0.5605], ["F", "2i", 0.4181, 0.9927, 0.3584], ["F", "2i", 0.4637, 0.868, 0.7585]], "relaxed_in": "r²SCAN+rVV10", "starting_structure": "a measured one from the Crystallography Open Database"}, "values": {"electron_mass_mₑ": 8.0, "electron_masses_by_direction_mₑ": {"at 6° from a": 3.1, "at 6° from the normal to the ac plane": 29, "at 11° from c": 43}, "electron_density_of_states_mass_mₑ": 6.4, "effective_density_of_conduction_states_at_300_K_per_cm3": 4.1e+20, "conduction_bottom_at": "zone-boundary point k = (0, 0.5, −0.5)", "distance_to_the_next_conduction_band_eV": 0.14, "hole_mass_mₑ": 7.1, "hole_masses_by_direction_mₑ": {"at 5° from [11−1]": 2.6, "at 29° from [101]": 45, "at 23° from [011]": "over 50"}, "hole_density_of_states_mass_mₑ": 12, "effective_density_of_valence_states_at_300_K_per_cm3": 1e+21, "valence_top_at": "zone-boundary point k = (0, 0, 0.5)", "distance_to_the_next_valence_band_eV": 0.0}, "ground_state": {"method": "r²SCAN+rVV10", "program": "dft", "energy_above_hull_meV_per_atom": 370, "magnetic_order": "none"}, "notes_on_the_results": {"notes": ["Holes, whose edge lies at the zone-boundary point k = (0, 0, 0.5): 2.56 mₑ at 5° from [11−1], 44.9 at 29° from [101] and 88 at 23° from [011], with a harmonic mean of 7.07. Their density-of-states mass, with all bands and valleys, is 12.0 mₑ. At the edge's own wavevector, the next band lies 0.13 eV lower. Among the states within 0.1 eV of the edge, that vertical distance falls to zero.", "The remaining notes are on the crystal's structure and ground state.", "Its volume ends 8% smaller than in the measured structure from which it began. The calculation leaves out thermal and zero-point expansion."], "on_the_method": {"known_error": "We have no test on crystals of molecules or on bands as narrow as its electrons' and holes', whose masses depend strongly on the functional, and whose real carriers often hop as small polarons."}}, "run_times": {"this_property": ["r²SCAN+rVV10 single point with band energies, 6 runs (58 atoms, 18 k-points): from 12 s (bands at 21 k-points) to 75 s (bands at 286 k-points) on 16 vCPUs, summing to 4.1 min.", "BoltzTraP2, band interpolation and Boltzmann transport (58 atoms, 7 bands, 589 irreducible k-points): 23 s on 4 vCPUs (AMD EPYC).", "Together these used 67 vCPU-minutes."]}}